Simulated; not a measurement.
{"formula": "BiMn7O12", "space_group": "Cm", "property": "surface energy and work function", "of": {"face": "(1 1 -1)", "terminations": ["2 O, with Mn4O2 at 1.03 Å beneath it as cut", "2 O, with O at 0.22 Å and Bi at 0.80 Å beneath it as cut"]}, "method": {"name": "r²SCAN on a slab", "program": "dft", "known_error": "In our r²SCAN tests on four faces of Fe and Ni, work functions were 0.25 to 1.0 eV too low, and Fe's mean surface energy matched measurement; other magnets' are untested."}, "notes": ["The slab was started in the crystal's magnetic order, and no other was tried at the face.", "The surface stress is rough: in our test on one face of a metal, it went from 0.8 to 1.9 N/m with the mesh and the thickness.", "The moments are sizes, for each element's outermost atoms, however deep those lie. Each is within a sphere whose radius is about 0.4 of its atom's shortest bond, so a change in that bond at the face changes the value by that alone.", "The slab's two sides differ, so its energy and stress are their means, and any pair of numbers is in the order of the terminations.", "The slab's atoms weren't shaken in DFT, so any distortion that orders the orbitals at the face may have been missed. In our tests with a U on six faces whose ions have a choice of orbitals, shaking lowered two surface energies, by 12 and 23%.", "The slab is bare and stoichiometric. A learned potential (PET-OMat) chose its cut and starting positions, from which r²SCAN relaxed it, with its middle held. A reconstruction may have been missed, and no other thickness was tried.", "The values leave out spin–orbit coupling.", "The remaining notes are on the crystal's structure and ground state.", "Without a U, r²SCAN can turn an insulating oxide or halide with moments into a metal.", "r²SCAN can give a metal moments that are too large, or that the real one lacks, and can choose the wrong order.", "r²SCAN's large moments on Mn made several metals' volumes over 5% too large in our tests."], "caution": "Some of these results are doubtful; see the notes after them.", "structure": {"cell": {"a": 10.558, "b": 7.449, "c": 7.464, "beta": 135.14}, "sites": [["Bi", "2a", 0.0087, 0, 0.007], ["Mn", "2a", 0.0318, 0, 0.5038], ["Mn", "2a", 0.5289, 0, 0.0038], ["Mn", "2a", 0.5355, 0, 0.5147], ["Mn", "4b", 0.2793, 0.2434, 0.0079], ["Mn", "4b", 0.285, 0.2506, 0.5063], ["O", "2a", 0.2112, 0, 0.8673], ["O", "2a", 0.2063, 0, 0.4865], ["O", "2a", 0.8547, 0, 0.5143], ["O", "2a", 0.8575, 0, 0.1345], ["O", "4b", 0.033, 0.3073, 0.1828], ["O", "4b", 0.0318, 0.3121, 0.8294], ["O", "4b", 0.2292, 0.326, 0.7039], ["O", "4b", 0.3496, 0.1782, 0.3245]], "relaxed_in": "r²SCAN", "starting_structure": "a calculated one from the Materials Project", "slab": {"atoms": 40, "thickness_A": 10.5, "surface_cell": {"a": 6.45, "b": 6.46, "gamma": 70.5}}}, "values": {"mean_surface_energy_J_per_m2": 1.04, "work_function_eV": [5.39, 4.83], "mean_tensile_surface_stress_averaged_over_directions_N_per_m": 2.7, "outer_atoms_move_out_from_slab_middle_A": [{"O": -0.23}, {"O": -0.08}], "moment_within_spheres_of_topmost_atoms_μB": [{"Mn": {"least": 3.13, "greatest": 3.52}}, {"Mn": 3.24}], "their_moment_within_spheres_in_the_crystal_μB": [{"Mn": 3.38}, {"Mn": 3.38}]}, "ground_state": {"method": "r²SCAN", "program": "dft", "energy_above_hull_meV_per_atom": 30, "magnetic_order": "ferromagnetic", "kind_of_order_is_decided_in_this_method": false}, "notes_on_the_results": {"notes": ["Relaxing forms new Mn–O bonds of 2.12 Å in place of severed ones.", "The cut breaks 12.7 Mn–O (1.93 to 2.03 Å) and 7.6 Bi–O (2.37 to 2.56 Å) bonds per nm², besides 5.1 Mn–O (2.75 to 2.76 Å) contacts, for the two new faces together.", "In r²SCAN+U (U = 1.7 eV on Mn) the crystal is a metal. Here it's relaxed and cut without the U, which our slabs keep only for closed shells, or for magnets with a clear gap. The slab's d or f electrons may still have settled in other orbitals than the crystal's, which isn't checked directly.", "Another cut of this face gives 0.99 J/m², as the mean of its two sides.", "The remaining notes are on the crystal's structure and ground state.", "The magnetic order is undecided, since the lowest states are too close to rank with confidence."]}, "run_times": {"this_property": ["The learned potential PET-OMat, first guess at the structure, which DFT may not use (20 atoms): 14 s on 4 vCPUs (AMD EPYC).", "The learned potential PET-OMat, screening and relaxations of candidate slabs, 3 runs (at most 96 atoms): from 3.2 min (1 face) to 7.3 min (12 faces) on 16 vCPUs (AMD EPYC), summing to 16 min.", "r²SCAN relaxation in a fixed cell, 5 runs (40 atoms, 36 k-points, spin-polarised, cell with vacuum, 6 steps): 79 s to 2.9 min each on 16 vCPUs (AMD EPYC), summing to 10 min.", "r²SCAN single point, 8 runs (spin-polarised): from 86 s (40 atoms, 81 k-points, cell with vacuum) to 4.8 min (20 atoms, 1,053 k-points) on 16 vCPUs, summing to 24 min.", "Together these used 13 vCPU-hours.", "These runs were for 5 cuts of its faces together."]}}